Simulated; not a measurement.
{"formula": "Ga2Se2S", "space_group": "Cc", "property": "Bader charges", "method": {"name": "r²SCAN, with Bader's analysis of the density", "program": "our DFT code", "known_error": "In our tests on over 100 crystals, our DFT code's and VASP's mean charges of an element differed by 0.01 e in the median, and by about 0.3 e at most, in perchlorates, where our DFT code's match a calculation with all the electrons."}, "notes": ["Sites are numbered by element in the order of the structure's list, and are given only where an element's atoms differ by 0.05 e or more.", "A Bader charge is not an oxidation state: in a salt it's usually smaller, and in an alloy it also counts how the atoms share the space.", "Our own script averages the atoms' charges, and gives any maximum of the density on a bond between two like atoms of a non-metal or metalloid to those atoms.", "The remaining notes are on the crystal's structure and ground state.", "The gap in r²SCAN is typically 20 to 30% too narrow, by our tests."], "values": {"mean_charges_e": {"Ga": 1.16, "Se": -0.71, "S": -0.9}, "charges_of_unlike_sites_e": {"Ga1": 1.13, "Ga2": 1.18}, "mean_basin_volumes_Å3": {"Ga": 13.9, "Se": 31.8, "S": 28.5}}, "structure": {"cell": {"a": 11.644, "b": 6.607, "c": 7.24, "beta": 120.56}, "sites": [["Ga", "4a", 0, 0.0718, 0], ["Ga", "4a", 0.1558, 0.4101, 0.482], ["Se", "4a", 0.2063, 0.0881, 0.6332], ["Se", "4a", 0.3614, 0.3937, 0.1094], ["S", "4a", 0.0328, 0.4127, 0.107]], "relaxed_in": "r²SCAN", "starting_structure": "a calculated one from the Open Quantum Materials Database"}, "ground_state": {"method": "r²SCAN", "program": "our DFT code", "energy_above_hull_meV_per_atom": 15, "magnetic_order": "none"}, "notes_on_the_results": {"notes": ["The remaining notes are on the crystal's structure and ground state.", "Another structure of this formula, one from OQMD in space group Cc too but with its atoms arranged differently, lies 11 meV per atom below the crystal."]}, "run_times": {"this_property": ["Our DFT code, r²SCAN single point with Bader charges (10 atoms, 180 k-points): 38 s on 4 vCPUs (AMD EPYC)."]}}